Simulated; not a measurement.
{"formula": "Ni2SbTe2", "space_group": "P6_3/mmc", "property": "pair of antisites", "of": {"defect": "Sb and Te on each other's sites", "charge": 0}, "method": {"name": "r²SCAN+rVV10 supercell, relaxed in a fixed cell", "program": "dft", "known_error": "It wasn't checked against measurement; in our tests larger cells changed it by up to 0.52 eV, and may change it by more where the two atoms aren't neighbours or leave their sites."}, "notes": ["Two nearby atoms of unlike elements, from among Ni, Sb and Te, were exchanged in a supercell of 70 atoms that repeats every 10.3 Å, and all atoms were relaxed in the fixed cell.", "The values leave out spin–orbit coupling."], "structure": {"cell": {"a": 3.889, "c": 15.902}, "sites": [["Ni", "4e", 0, 0, 0.1675], ["Sb", "2c", "1/3", "2/3", 0.25], ["Te", "4f", "1/3", "2/3", 0.5914]], "relaxed_in": "r²SCAN+rVV10", "starting_structure": "a measured one from the Crystallography Open Database"}, "values": {"energy_to_exchange_two_nearby_atoms_eV": 0.76}, "ground_state": {"method": "r²SCAN+rVV10", "program": "dft", "energy_above_hull_meV_per_atom": 0, "magnetic_order": "none"}, "notes_on_the_results": {"notes": ["The cheapest pair that stays exchanged is Sb–Te (3.38 Å), whose exchange takes 0.76 eV.", "The mean distance to the atoms that were nearest to each site goes from 2.60 to 2.59 Å with Te on Sb's site (6 Ni) and from 2.55 to 2.59 Å with Sb on Te's site (3 Ni).", "A learned potential (PET-OMat) gave DFT its first guesses, and found no other low minimum by pushing the atoms around this pair, leaving aside any in which it goes back. Also relaxed: Ni–Sb (4.68 Å), 3.02 eV higher; Ni–Te (4.44 Å), 4.32 eV higher; Ni–Te (4.65 Å), 4.42 eV higher. Part of that comparison is only on the relaxation's coarser k-points. Ni–Te (2.55 Å) and Ni–Sb (2.60 Å) don't count, since on relaxing one of the two atoms goes back to its own site. A further pair was relaxed only with that potential, which puts Ni–Te (4.69 Å) higher, though it can misrank them."]}, "run_times": {"this_property": ["The learned potential PET-OMat, relaxations of a supercell with an antisite pair, 2 runs (70 atoms): 43 s (3 defect positions) and 43 s (4 defect positions) on 16 vCPUs (AMD EPYC).", "r²SCAN+rVV10 relaxation in a fixed cell, 10 runs (70 atoms, 12 k-points): from 87 s (4 steps) to 6.7 min (spin-polarised, 6 steps) on 16 vCPUs (AMD EPYC), summing to 34 min.", "r²SCAN+rVV10 single point, 13 runs: from 70 s (10 atoms, 756 k-points) to 14 min (70 atoms, 108 k-points, spin-polarised) on 16 vCPUs (AMD EPYC), summing to 48 min.", "r²SCAN+rVV10 single point (10 atoms, 84 k-points): 28 s on 4 vCPUs (AMD EPYC).", "Together these used 22 vCPU-hours.", "Its runs, timed or not, include those on the perfect crystal."]}}